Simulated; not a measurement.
{"formula": "Na3Y2PuTe6", "space_group": "C2/m", "property": "band gap", "method": {"name": "HSE06, without phonons or spin–orbit coupling", "program": "dft", "known_error": "We have no test on such magnets, and in our tests on four magnetic dioxides of actinides HSE06 missed the measured gap by 0.3 eV on average."}, "notes": ["Whether the gap is direct is judged in the zone of the magnetic cell, which is twice as large as the crystal's primitive cell and folds its bands.", "HSE06 with spin–orbit coupling isn't set up here for magnets.", "Spin–orbit coupling, which is left out, splits a partly filled f shell, and may change this gap markedly.", "The remaining notes are on the crystal's structure and ground state.", "A partly filled 5f shell has several states in r²SCAN, and a calculation can end in one that is up to 0.1 eV per atom above the lowest, with another gap and another ranking of the magnetic orders.", "r²SCAN+rVV10 can choose the wrong magnetic order, or give one to a crystal that really has none."], "caution": "The crystal's structure or ground state is in some doubt; see the notes after the results.", "structure": {"cell": {"a": 7.666, "b": 13.359, "c": 7.834, "beta": 109.24}, "sites": [["Na", "2a", 0, 0, 0], ["Na", "4g", 0, 0.3354, 0], ["Y", "4h", 0, 0.1668, 0.5], ["Pu", "2d", 0, 0.5, 0.5], ["Te", "4i", 0.2408, 0, 0.7368], ["Te", "8j", 0.2481, 0.3305, 0.737]], "relaxed_in": "r²SCAN+rVV10", "starting_structure": "a calculated one from the Alexandria database"}, "values": {"band_gap_eV": 1.82, "gap_type": "indirect", "least_direct_gap_eV": 1.98, "band_gap_with_spin_orbit_eV": null}, "ground_state": {"method": "r²SCAN+rVV10", "program": "dft", "energy_above_hull_meV_per_atom": 0, "band_gap_eV": 0.83, "band_gap_with_spin_orbit_eV": 0.75, "magnetic_order": "antiferromagnetic"}, "notes_on_the_results": {"notes": ["The remaining notes are on the crystal's structure and ground state.", "The ground state's moments on plutonium are the spins alone, without the orbital moments that spin–orbit coupling brings. The real moments on plutonium, and their order, may be quite different, or they may vanish."]}, "run_times": {"this_property": ["HSE06 single point with band energies, 2 runs (24 atoms, 12 k-points, bands at 8 k-points, spin-polarised): 57 min to 2.7 h each on 32 vCPUs (Intel Xeon).", "PBEsol+U single point, 2 runs (24 atoms, 4 k-points, spin-polarised): 51 s to 13 min each on 4 vCPUs (Intel Xeon).", "PBEsol+U search for the lowest filling of the orbitals (24 atoms, 4 k-points, spin-polarised, light settings): 11 min on 4 vCPUs (Intel Xeon).", "Together these used 118 vCPU-hours."]}}